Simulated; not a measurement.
{"formula": "DyPt2Ge2", "space_group": "P4/nmm", "property": "surface energy and work function", "of": {"face": "(1 0 0)", "termination": "DyPt2Ge2, with DyPt2Ge2 at 2.14 Å beneath it as cut"}, "method": {"name": "r²SCAN on a slab", "program": "our DFT code", "known_error": "In our r²SCAN tests, work functions were 0.2 eV too low on average and up to 0.7 (37 faces of 16 crystals), and five elements' mean surface energies within 21% of measurement; compounds' are untested."}, "notes": ["The surface stress is rough: in our test on one face of a metal, it went from 0.8 to 1.9 N/m with the mesh and the thickness.", "The cut breaks 14.0 Dy–Ge (3.24 to 3.31 Å), 14.0 Dy–Pt (3.27 to 3.29 Å), 9.3 Pt–Ge (2.49 to 2.52 Å) and 4.7 Pt–Pt (3.02 Å) bonds per nm², for the two new faces together.", "The slab is bare and stoichiometric. A learned potential (PET-OMat) chose its cut and starting positions, from which r²SCAN relaxed it. A reconstruction may have been missed, and no other thickness was tried.", "The values leave out spin–orbit coupling.", "The remaining notes are on the crystal's structure and ground state.", "Dy is calculated as trivalent, with its 4f electrons held in the core, so their moment and levels are left out. Its PAW file is pslibrary's, regenerated with an added f projector that was set by agreement with VASP.", "The ground state's values with spin–orbit coupling are our DFT code's without it, plus the changes that VASP finds in r²SCAN, since our DFT code can't add it with our PAW files that hold 4f electrons in the core."], "values": {"surface_energy_J_per_m2": 1.08, "work_function_eV": 4.24, "tensile_surface_stress_averaged_over_directions_N_per_m": 2.1, "outer_atoms_move_out_from_slab_middle_A": {"Dy": -0.37, "Pt": {"least": -0.41, "greatest": 0.0}, "Ge": {"least": 0.16, "greatest": 0.3}}}, "structure": {"origin_choice": 2, "cell": {"a": 4.274, "c": 10.042}, "sites": [["Dy", "2c", 0.25, 0.25, 0.2485], ["Pt", "2a", 0.75, 0.25, 0], ["Pt", "2c", 0.25, 0.25, 0.6267], ["Ge", "2b", 0.75, 0.25, 0.5], ["Ge", "2c", 0.25, 0.25, 0.8669]], "relaxed_in": "r²SCAN", "starting_structure": "a calculated one from the Open Quantum Materials Database", "slab": {"atoms": 30, "thickness_A": 12.8, "surface_cell": {"a": 4.27, "b": 10.04, "gamma": 90.0}}}, "ground_state": {"method": "r²SCAN", "program": "our DFT code", "energy_above_hull_meV_per_atom": 16, "magnetic_order_without_4f_moments": "none"}, "notes_on_the_results": {"notes": ["The remaining notes are on the crystal's structure and ground state.", "The crystal lies 16 meV per atom above another structure of this formula, one built by analogy with a form of LaPt₂Ge₂, in space group P2_1/c."]}, "run_times": {"this_property": ["The learned potential PET-OMat, first guess at the structure, which DFT may not use (10 atoms): 11 s on 4 vCPUs (AMD EPYC).", "The learned potential PET-OMat, screening and relaxations of candidate slabs, 3 runs (at most 112 atoms): from 42 s (1 face) to 4.9 min (13 faces) on 16 vCPUs (AMD EPYC), summing to 6.5 min.", "Our DFT code, r²SCAN relaxation in a fixed cell, 4 runs (cell with vacuum): from 33 s (20 atoms, 81 k-points, 5 steps) to 3.2 min (50 atoms, 24 k-points, 7 steps) on 16 vCPUs (Intel Xeon), summing to 5.9 min.", "Our DFT code, r²SCAN single point, 7 runs: from 7 s (10 atoms, 1,183 k-points) to 90 s (50 atoms, 45 k-points, cell with vacuum) on 16 vCPUs, summing to 5.0 min.", "Together these used 4.6 vCPU-hours.", "These runs were for 4 cuts of its faces together."]}}